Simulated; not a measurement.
{"formula": "Ag2Mo3Te3O16", "space_group": "C2", "property": "Bader charges", "method": {"name": "r²SCAN, with Bader's analysis of the density", "program": "our DFT code", "known_error": "In our tests on over 100 crystals, our DFT code's and VASP's mean charges of an element differed by 0.01 e in the median, and by about 0.3 e at most, in perchlorates, where our DFT code's match a calculation with all the electrons."}, "notes": ["Sites are numbered by element in the order of the structure's list, and are given only where an element's atoms differ by 0.05 e or more.", "A Bader charge is not an oxidation state: in a salt it's usually smaller, and in an alloy it also counts how the atoms share the space.", "Our own script averages the atoms' charges, and gives any maximum of the density on a bond between two like atoms of a non-metal or metalloid to those atoms.", "The values leave out spin–orbit coupling.", "The remaining notes are on the crystal's structure and ground state.", "r²SCAN puts Cu's and Ag's filled d levels too high, so such a compound's gap is typically 0.8 to 1.5 eV too narrow, and can close."], "structure": {"cell": {"a": 10.342, "b": 11.291, "c": 7.426, "beta": 127.8}, "sites": [["Ag", "2a", 0, 0, 0], ["Ag", "2b", 0, 0.4382, 0.5], ["Mo", "2a", 0, 0.5311, 0], ["Mo", "4c", 0.2258, 0.6935, 0.4706], ["Te", "2b", 0, 0.942, 0.5], ["Te", "4c", 0.2256, 0.7764, 1.0007], ["O", "4c", 0.0297, 0.6843, 0.8385], ["O", "4c", 0.0547, 0.4366, 0.8721], ["O", "4c", 0.0649, 0.2036, 0.3521], ["O", "4c", 0.1077, 0.9186, 0.8387], ["O", "4c", 0.161, 0.8304, 0.5577], ["O", "4c", 0.1973, 0.5911, 0.6166], ["O", "4c", 0.2141, 0.5794, 0.2598], ["O", "4c", 0.2323, 0.8232, 0.246]], "relaxed_in": "r²SCAN", "starting_structure": "a measured one from the Crystallography Open Database"}, "values": {"mean_charges_e": {"Ag": 0.79, "Mo": 2.79, "Te": 2.47, "O": -1.09}, "charges_of_unlike_sites_e": {"Ag1": 0.76, "Ag2": 0.83, "Te1": 2.55, "Te2": 2.43, "O1": -1.26, "O2": -0.94, "O3": -0.9, "O4": -1.2, "O5": -1.19, "O6": -0.9, "O7": -1.1, "O8": -1.2}, "mean_basin_volumes_Å3": {"Ag": 19.6, "Mo": 9.1, "Te": 17.3, "O": 14.0}}, "ground_state": {"method": "r²SCAN", "program": "our DFT code", "energy_above_hull_meV_per_atom": 8, "magnetic_order": "none"}, "run_times": {"this_property": ["Our DFT code, r²SCAN single point with Bader charges (24 atoms, 5×5×5 k-mesh): 22 s on 16 vCPUs (AMD EPYC)."]}}